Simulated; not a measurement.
{"formula": "SrCr10O15", "space_group": "Cmce", "property": "magnetic ordering temperature, exchange couplings and magnons", "method": {"name": "r²SCAN linear response, with a classical Monte Carlo", "program": "The DFT code and UppASD 6.0.2", "known_error": "On insulators it came within a fifth of the measured ordering temperature for 10 of 16 in our first test, but within a quarter for only 3 of 11 in a second, where it gave 0.5 to 5 times the measured one."}, "notes": ["These values belong to the calculated collinear order, which may well not be the real one, and another order would have others.", "The spins are turned slightly, with all the electrons free to relax, and the energy is mapped on E = −Σ J e·e over pairs of unit vectors, so a positive J favours parallel spins.", "The response is on a k-mesh of 27 points, with 1052 empty bands and a smearing of 0.05 eV.", "The response leaves out the U with which the crystal was relaxed.", "The model leaves out anisotropy, which can hold a collinear order against a small gain.", "The Curie–Weiss temperature is much rougher than an ordering temperature, and can have the wrong sign where couplings compete.", "The spins' sizes are as the DFT code shares out the whole cell's spin among its atoms, which gives them much of what they induce around them.", "A coupling's neighbours are the number of such pairs that an atom of its first site has, on average.", "For Cr, Mn, Fe and Ni, r²SCAN's couplings are about 1.1 to 1.7 times too strong (judging by Alaei et al., arXiv:2504.15764). Classical spins order too low, which partly hides that in the temperature.", "An element's sites are numbered as they come in the structure.", "The remaining notes are on the crystal's structure and ground state.", "In our tests on oxides, the gap in r²SCAN with a U missed measured ones by 0.5 eV on average, and was about as often too wide as too narrow.", "r²SCAN+U can choose the wrong magnetic order, or give one to a crystal that really has none."], "caution": "Some of these results are doubtful; see the notes after them.", "structure": {"cell": {"a": 11.47, "b": 10.147, "c": 9.369}, "sites": [["Sr", "4a", 0, 0, 0], ["Cr", "8f", 0, 0.1844, 0.3655], ["Cr", "16g", 0.1262, 0.0824, 0.6444], ["Cr", "16g", 0.2452, 0.1644, 0.1161], ["O", "4b", 0.5, 0, 0], ["O", "8d", 0.2533, 0, 0], ["O", "8e", 0.25, 0.3166, 0.25], ["O", "8f", 0, 0.1409, 0.7666], ["O", "16g", 0.1284, 0.2365, 0.5055], ["O", "16g", 0.1299, 0.0922, 0.2562]], "relaxed_in": "r²SCAN+U (U = 1 eV on Cr)", "starting_structure": "a measured one from the Crystallography Open Database"}, "values": {"neel_temperature_K": null, "mean_field_temperature_K": null, "curie_weiss_temperature_K": -221, "model_keeps_the_order": false, "magnon_bandwidth_meV": null, "mean_spins_as_shares_of_the_whole_spin_μB": {"Cr1": 3.26, "Cr2": 3.04, "Cr3": 2.69}, "chief_couplings": [{"pair": "Cr3–Cr3", "distance_Å": 2.51, "neighbours": 1, "spins": "opposed", "J_meV": -75.2}, {"pair": "Cr3–Cr3", "distance_Å": 2.79, "neighbours": 1, "spins": "opposed", "J_meV": -37.4}, {"pair": "Cr3–Cr3", "distance_Å": 3.98, "neighbours": 1, "spins": "opposed", "J_meV": -13.0}, {"pair": "Cr2–Cr2", "distance_Å": 2.89, "neighbours": 1, "spins": "opposed", "J_meV": -13.2}, {"pair": "Cr2–Cr2", "distance_Å": 4.3, "neighbours": 0.5, "spins": "parallel", "J_meV": 67.2}, {"pair": "Cr2–Cr2", "distance_Å": 4.3, "neighbours": 0.5, "spins": "parallel", "J_meV": 6.1}, {"pair": "Cr2–Cr3", "distance_Å": 2.92, "neighbours": 1, "spins": "opposed", "J_meV": -24.0}, {"pair": "Cr2–Cr3", "distance_Å": 2.92, "neighbours": 1, "spins": "opposed", "J_meV": -9.9}, {"pair": "Cr2–Cr3", "distance_Å": 2.97, "neighbours": 1, "spins": "parallel", "J_meV": -9.3}, {"pair": "Cr1–Cr3", "distance_Å": 2.94, "neighbours": 1, "spins": "opposed", "J_meV": -17.5}, {"pair": "Cr1–Cr3", "distance_Å": 2.94, "neighbours": 1, "spins": "parallel", "J_meV": -7.0}, {"pair": "Cr1–Cr1", "distance_Å": 4.51, "neighbours": 1, "spins": "parallel", "J_meV": 52.1}]}, "ground_state": {"method": "r²SCAN+U", "program": "dft", "energy_above_hull_meV_per_atom": 65, "magnetic_order": "antiferromagnetic"}, "notes_on_the_results": {"notes": ["In this calculation it is an insulator, with a gap of 0.16 eV. That is judged on a k-mesh, between whose points so narrow a gap may close. Its k-mesh is coarser than usual, since the response on the usual one is too large for what a run is given here, so the couplings are less well converged.", "All of one atom's couplings add up to: Cr1 +80.5, Cr2 +95.3, Cr3 +163 meV. In such a sum each counts as positive where it favours this order. The model fades them out between 7 and 14 Å, and each sum is of the faded ones, though the chief couplings are given whole. Pairs that the crystal's symmetry relates have different couplings in this order, which no Heisenberg model on a rigid lattice would give. One cause may be that the order strains the cell, so that the pairs' lengths differ from those listed by up to 0.03 Å. The couplings are therefore averaged for all but the magnons, and then add up to: Cr1 +53.5, Cr2 +86.1, Cr3 +159 meV. In the model, parallel spins lie 89 meV per spin above this order, with the structure held.", "Cooled in UppASD, the model ends in a spiral or canted state, 0.66 meV per spin below this order. That gain is 1.2% of the cooled state's energy. In that state the Cr1–Cr3 pairs at 2.94 Å that are parallel in this order have a mean cosine of −0.20, and the Cr1–Cr3 pairs at 2.94 Å that are opposed in this order have a mean cosine of −0.20.", "In a classical Monte Carlo (UppASD) the cooled state orders at 250 K, against 538 K in mean field. Since that state isn't the collinear order that was calculated, neither of its temperatures is given as a value.", "With the same couplings, quantum spins that all had one S would have mean-field and Curie–Weiss temperatures (S + 1)/S times as large as these classical ones. But the model's moments differ in size, and if the real spins do too, no such factor holds.", "The remaining notes are on the crystal's structure and ground state.", "The lowest calculated mixture of competing phases rests on the fitted energy of Cr, with which that metal's compounds are usually off by 0.1 eV for each of its atoms, and seldom by over 0.3. Alloys and other metal-rich compounds of Cr are left out in r²SCAN+U, and one of them might lower the mixture.", "In its magnetic order, a distortion strains the crystal by up to 0.4% and shifts atoms by up to 0.06 Å, which is averaged out in the structure that is given."]}, "run_times": {"this_property": ["r²SCAN single point (104 atoms, 3×3×3 k-mesh, spin-polarised, light settings): 3.4 min on 16 vCPUs (AMD EPYC).", "r²SCAN single point with exchange couplings, out of memory (104 atoms, 36 k-points, spin-polarised): 44 s on 16 vCPUs (AMD EPYC).", "r²SCAN single point with exchange couplings (104 atoms, 3×3×3 k-mesh, spin-polarised): 5.9 h on 32 vCPUs (Intel Xeon).", "UppASD, classical Heisenberg Monte Carlo temperature scan with the model's ground state and spin waves (40 spins and 8,448 couplings per cell, supercells of some thousands of spins): 38 s on 16 vCPUs (Intel Xeon).", "Together these used 190 vCPU-hours."]}}